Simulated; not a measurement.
{"formula": "Ga2SbP", "space_group": "I-42d", "property": "point defect", "of": {"defect": "Er on Ga's site"}, "method": {"name": "HSE06 supercell at one k-point, with the atoms held where r²SCAN left them after a search in PBEsol, and corrected for its size, with the 4f electrons of Er held in the core, as many as Er³⁺ has", "program": "VASP 6.6.1, with our DFT code for the band gap and the permittivities, and pydefect 0.10.1 for the correction", "known_error": "This sort of defect wasn't checked systematically, but donors' levels deeper than 0.1 eV were 0.3 eV from measured ones on average, and anion vacancies' 0.5 eV; any level at which the 4f shell of Er gains or loses an electron is missing, and so is any charge that needs one."}, "notes": ["The 4f electrons of Er are held in the core, so any band edge, level or trapping that they would bring is left out.", "An electron that might trap itself beside it wasn't sought. Only the nearest neighbours are listed, so longer bonds may be left out.", "The remaining notes are on the crystal's structure and ground state.", "The gap in r²SCAN is typically 20 to 30% too narrow, by our tests.", "With spin–orbit coupling a gap in r²SCAN is usually too narrow, so it needn't be nearer the real one than the gap without."], "structure": {"cell": {"a": 5.795, "c": 11.494}, "sites": [["Ga", "8d", 0.2872, 0.25, 0.125], ["Sb", "4a", 0, 0, 0], ["P", "4b", 0, 0, 0.5]], "relaxed_in": "r²SCAN", "starting_structure": "a calculated one from the Alexandria database"}, "values": {"host_band_gap_eV": 1.6, "stable_charges": [0], "transition_levels": []}, "ground_state": {"method": "r²SCAN", "program": "our DFT code", "energy_above_hull_meV_per_atom": 37, "magnetic_order": "none"}, "notes_on_the_results": {"notes": ["Charges from +2 to −4 were calculated, in a supercell of 48 atoms whose images lie 10.8 Å apart. There, at one mean-value k-point, away from Γ, VASP relaxed 27 defect structures with PBEsol, and then, with r²SCAN, the best at each charge that the defect held. A relaxation stops, often at its first step in the second functional, once it is predicted to gain under 4 meV more in the first or 8 meV in the second, and that gain is counted. One that runs out of steps may have up to 50 meV left. The size correction (after Kumagai and Oba) uses a static permittivity of 14.0.", "VASP then ran HSE06 on three of the defect's structures and on the perfect cell, with the atoms held. Those are the states that were stable in r²SCAN or might become so, and the hybrid hasn't tested any other charge. The valence-band top is the perfect cell's highest level, moved by r²SCAN's step from its k-point to the true top, and the gap of 1.6 eV is HSE06's by our DFT code. These values leave out spin–orbit coupling, which narrows the ground state's gap by 0.10 eV.", "The defect is neutral at every Fermi level, with no level found in the gap. No positive state was found to be stable in the gap. No negative state was found to be stable in the gap (though the crossing (0/−1) lies only 0.26 eV inside the conduction band).", "Counting from the valence-band top, the study from r²SCAN's energies, in the same gap, has no level in the gap.", "At a charge of 0, it has 2 P at 2.60 Å and 2 Sb at 2.86 to 3.18 Å, where Ga had 2 P at 2.38 Å and 2 Sb at 2.63 Å, and lies 0.9 Å off the site."]}, "run_times": {"this_property": ["Our DFT code, r²SCAN single point (8 atoms, 75 k-points): 10 s on 4 vCPUs (Intel Xeon Platinum 8259CL).", "Our DFT code, HSE06 single point with band energies (8 atoms, 75 k-points, bands at 3 k-points): 62 s on 16 vCPUs (Intel Xeon).", "Our DFT code, r²SCAN single point with band energies (8 atoms, 5×5×5 k-mesh, bands at 4 k-points): 13 s on 4 vCPUs (Intel Xeon Platinum 8259CL).", "Our DFT code, r²SCAN DFPT Γ-point phonons, permittivity and Born charges with their ground state (8 atoms, 147 k-points, 9×9×9 k-mesh for the density and further k-points of its own for the field's response): 66 s on 16 vCPUs (AMD EPYC).", "pydefect, finite-size charge corrections, 32 runs: 2 to 4 s each on 4 vCPUs (Intel Xeon), summing to 74 s.", "Its runs, timed or not, include those on the perfect crystal, and the semilocal search for the defect's structures."]}}